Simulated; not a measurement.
{"material": "amorphous Be₀.₅Hf₀.₅O₁.₂₉N₀.₁₄ on 4H-SiC", "family": "amorphous insulators on GaN and silicon carbide", "design": {"channel": "4H-SiC", "host": "Be", "guest": "Hf", "share": 0.5, "nitrogen": 0.1}, "what": "one cell of amorphous Be₀.₅Hf₀.₅O₁.₂₉N₀.₁₄", "formula": "Be24Hf24N6O63", "method": "Quenched from the melt with the learned potential PET-MAD, which also gave the vibrations, and relaxed with its cell in r²SCAN (our DFT code). The gap with vibrations is from one snapshot, so its difference from the gap at rest is noisy. A gap is at Γ. It passes over one filled level for every 20 anions, and up to as many empty ones that are spread over fewer than ten atoms. The optical permittivity is from r²SCAN in VASP.", "check_against_measurements": {"summary": "Barriers for holes were compared with 18 photoemission values from three groups, mostly of simple oxides on GaN. A change of insulator within one group's values was 0.63 eV off, against 1.03 eV for predicting no change, but among the metal oxides alone it was hardly better than predicting no change. Barriers for electrons failed the same check (1.6 eV off, no better than no change), and oxynitrides, the interface's own dipole and the other properties are unchecked.", "properties": {"barrier for holes": {"bar": "missed, with an error in a change of 0.63 eV, where 0.5 was allowed and predicting no change gives 1.03", "least_change_taken_as_resolved": "0.65 eV"}}, "failed": {"barrier for electrons": "an error in a change of 1.63 eV, against a bar of 0.50 and 1.60 for predicting no change"}}, "known_limit": "Against 12 measured cases on GaN and SiC, ten of this method's conduction edges were within about 0.8 eV, as often high as low. MgO's was about 3 eV too low, and that of an oxide of Al and Ti 1.5 eV too high. So a change in the barrier for electrons between insulators was no better than predicting none.", "caveats": ["By our own rule, a cell is partly crystallised if its cations' strongest Bragg peak is over half a perfect crystal's. Glassy ones have 0.15 to 0.4 of it, and some lie between.", "The hybrid's gaps of these glasses can miss those of real films by about 2 eV either way. Silica's is 9.9 eV against a measured 8.9 (Afanas'ev and Stesmans, 2000), and MgO's barriers on GaN are 2.3 eV for holes and 0.1 for electrons, against a measured 1.2 and 2.8 (Supardan and colleagues, 2019)."], "quench_ps": 15.0, "partly_crystallised": false, "density_g_cm3": 7.171, "optical_permittivity_zz": 3.902, "gap_ev": {"r2scan": 3.938, "hse06": 4.899, "dielectric_dependent_pbe0": 5.703, "dielectric_dependent_pbe0_with_vibrations": 5.483}, "cations": {"Be": {"anions_around": 3.583, "median_bond_angstrom": 1.612}, "Hf": {"anions_around": 6.292, "median_bond_angstrom": 2.119}}, "largest_force_left_ev_angstrom": 0.038, "structure_from_learned_potential": {"lattice_angstrom": [[10.903, 0.0, 0.0], [0.0, 10.903, 0.0], [0.0, 0.0, 10.903]], "sites_fractional": [["O", 0.8424, 0.9638, 0.6705], ["Be", 0.3324, 0.7087, 0.4904], ["O", 0.6807, 0.6922, 0.0408], ["O", 0.714, 0.969, 0.0842], ["Be", 0.9687, 0.9764, 0.7377], ["O", 0.9036, 0.2548, 0.4068], ["Hf", 0.5821, 0.1366, 0.4126], ["Hf", 0.0686, 0.8148, 0.98], ["Hf", 0.6184, 0.265, 0.8603], ["O", 0.4323, 0.6389, 0.0045], ["O", 0.0992, 0.8976, 0.155], ["Be", 0.1925, 0.5421, 0.5077], ["O", 0.0351, 0.8599, 0.7878], ["Hf", 0.5759, 0.7694, 0.461], ["O", 0.1986, 0.5288, 0.6538], ["O", 0.9937, 0.0172, 0.4803], ["Be", 0.9356, 0.2187, 0.7044], ["Hf", 0.8875, 0.5024, 0.7721], ["N", 0.6158, 0.7977, 0.6512], ["Hf", 0.2161, 0.0687, 0.805], ["O", 0.9637, 0.4364, 0.1759], ["O", 0.0225, 0.1081, 0.7553], ["O", 0.5415, 0.5594, 0.76], ["O", 0.3463, 0.2908, 0.0691], ["O", 0.8135, 0.6641, 0.2806], ["Hf", 0.0611, 0.5203, 0.0406], ["O", 0.0136, 0.6167, 0.8782], ["O", 0.7974, 0.7863, 0.4958], ["Hf", 0.7794, 0.3486, 0.5264], ["O", 0.7367, 0.874, 0.8603], ["O", 0.436, 0.2811, 0.8231], ["Hf", 0.7937, 0.7753, 0.6957], ["O", 0.9147, 0.0411, 0.001], ["O", 0.6311, 0.0915, 0.7685], ["O", 0.0706, 0.5205, 0.4411], ["O", 0.6232, 0.9612, 0.4482], ["Hf", 0.9614, 0.2084, 0.9347], ["Be", 0.4278, 0.8327, 0.2619], ["Hf", 0.461, 0.4924, 0.4194], ["O", 0.5993, 0.3275, 0.4451], ["O", 0.1493, 0.1942, 0.9415], ["Hf", 0.3127, 0.3922, 0.7235], ["Be", 0.3728, 0.0709, 0.6249], ["Be", 0.7733, 0.7458, 0.9414], ["O", 0.0527, 0.683, 0.1235], ["Be", 0.2429, 0.9543, 0.1028], ["Be", 0.813, 0.9371, 0.9742], ["Hf", 0.1532, 0.9164, 0.4844], ["O", 0.8787, 0.8115, 0.0203], ["O", 0.0024, 0.1142, 0.2546], ["O", 0.7081, 0.426, 0.2042], ["N", 0.1379, 0.2323, 0.4463], ["Be", 0.8322, 0.3792, 0.153], ["O", 0.5127, 0.9329, 0.965], ["O", 0.7784, 0.6502, 0.834], ["Hf", 0.814, 0.9704, 0.473], ["Be", 0.6465, 0.4684, 0.7122], ["O", 0.3946, 0.0306, 0.7589], ["O", 0.9796, 0.3944, 0.9104], ["O", 0.7535, 0.5122, 0.6268], ["O", 0.4279, 0.4189, 0.2526], ["Be", 0.0092, 0.1468, 0.4059], ["Be", 0.7344, 0.5354, 0.3081], ["O", 0.0459, 0.7725, 0.3705], ["Be", 0.3047, 0.5724, 0.9785], ["Be", 0.7527, 0.1004, 0.6981], ["N", 0.955, 0.6555, 0.64], ["O", 0.5908, 0.1657, 0.026], ["O", 0.207, 0.0031, 0.3383], ["O", 0.3945, 0.8127, 0.4024], ["Hf", 0.0364, 0.3709, 0.3463], ["O", 0.6124, 0.592, 0.3868], ["Hf", 0.5583, 0.3054, 0.162], ["O", 0.4545, 0.6577, 0.5581], ["Be", 0.2994, 0.4025, 0.1642], ["Be", 0.5935, 0.0259, 0.0324], ["N", 0.5463, 0.3968, 0.0], ["Hf", 0.3692, 0.8111, 0.9636], ["Hf", 0.1185, 0.6859, 0.7234], ["O", 0.3134, 0.4619, 0.8887], ["O", 0.6882, 0.1717, 0.2598], ["Be", 0.5023, 0.6879, 0.6961], ["O", 0.5732, 0.8106, 0.2609], ["Be", 0.2393, 0.2006, 0.0499], ["Be", 0.108, 0.0245, 0.2223], ["O", 0.2103, 0.2486, 0.7007], ["Be", 0.1803, 0.1802, 0.5768], ["N", 0.2204, 0.9391, 0.9486], ["Be", 0.0666, 0.7767, 0.2302], ["O", 0.3496, 0.8653, 0.149], ["O", 0.2126, 0.7605, 0.5744], ["O", 0.2974, 0.5786, 0.422], ["O", 0.2149, 0.6958, 0.9197], ["Hf", 0.8326, 0.0935, 0.1756], ["O", 0.4493, 0.172, 0.2906], ["O", 0.6242, 0.3266, 0.6725], ["Hf", 0.2662, 0.1808, 0.3135], ["O", 0.7254, 0.4294, 0.8492], ["O", 0.1913, 0.3337, 0.2395], ["O", 0.7498, 0.1427, 0.5488], ["O", 0.4121, 0.393, 0.5682], ["Hf", 0.5544, 0.9255, 0.7834], ["O", 0.926, 0.3466, 0.6507], ["O", 0.8247, 0.9389, 0.2897], ["Be", 0.4036, 0.3566, 0.9506], ["O", 0.2231, 0.097, 0.146], ["O", 0.4294, 0.7783, 0.7907], ["Be", 0.518, 0.294, 0.5801], ["O", 0.8486, 0.2573, 0.0788], ["O", 0.841, 0.4786, 0.4039], ["O", 0.8264, 0.1959, 0.7983], ["Hf", 0.7353, 0.7966, 0.1842], ["O", 0.4616, 0.1559, 0.5536], ["Hf", 0.5916, 0.5628, 0.9389], ["Hf", 0.926, 0.6473, 0.4448], ["O", 0.2326, 0.5108, 0.092], ["N", 0.2264, 0.037, 0.6039]]}, "structure_after_r2scan": {"lattice_angstrom": [[10.869, 0.179, -0.098], [0.179, 10.949, -0.134], [-0.098, -0.134, 10.886]], "sites_fractional": [["O", 0.8411, 0.9661, 0.6712], ["Be", 0.3326, 0.7092, 0.4926], ["O", 0.6794, 0.696, 0.0365], ["O", 0.7133, 0.9699, 0.0852], ["Be", 0.965, 0.9752, 0.7436], ["O", 0.902, 0.2545, 0.4047], ["Hf", 0.5824, 0.1363, 0.4121], ["Hf", 0.068, 0.8181, 0.981], ["Hf", 0.6193, 0.2651, 0.8592], ["O", 0.4296, 0.6386, 0.0065], ["O", 0.103, 0.898, 0.155], ["Be", 0.1955, 0.5428, 0.503], ["O", 0.0206, 0.8524, 0.7913], ["Hf", 0.5762, 0.77, 0.4619], ["O", 0.2001, 0.5286, 0.6481], ["O", 0.9954, 0.0182, 0.4805], ["Be", 0.9332, 0.2126, 0.7062], ["Hf", 0.8879, 0.4971, 0.7733], ["N", 0.6198, 0.7974, 0.6512], ["Hf", 0.2196, 0.0729, 0.8049], ["O", 0.9613, 0.4375, 0.1735], ["O", 0.0234, 0.1032, 0.758], ["O", 0.5429, 0.5623, 0.7623], ["O", 0.3485, 0.2898, 0.0678], ["O", 0.8109, 0.6624, 0.2788], ["Hf", 0.0596, 0.5191, 0.042], ["O", 0.0221, 0.6033, 0.872], ["O", 0.8009, 0.7875, 0.4959], ["Hf", 0.7791, 0.3483, 0.5244], ["O", 0.7379, 0.8747, 0.8615], ["O", 0.4353, 0.2805, 0.8214], ["Hf", 0.801, 0.7758, 0.6966], ["O", 0.9145, 0.037, 0.9995], ["O", 0.6308, 0.0905, 0.7654], ["O", 0.075, 0.5196, 0.4334], ["O", 0.6239, 0.9618, 0.4485], ["Hf", 0.9601, 0.2053, 0.9377], ["Be", 0.4266, 0.8336, 0.2629], ["Hf", 0.464, 0.4948, 0.4229], ["O", 0.5964, 0.3286, 0.447], ["O", 0.1492, 0.1967, 0.9449], ["Hf", 0.3103, 0.3901, 0.7227], ["Be", 0.3736, 0.0764, 0.6232], ["Be", 0.7728, 0.746, 0.9402], ["O", 0.0526, 0.6843, 0.1217], ["Be", 0.2446, 0.9575, 0.0994], ["Be", 0.8125, 0.9348, 0.9773], ["Hf", 0.1583, 0.9165, 0.4822], ["O", 0.8774, 0.8096, 0.0237], ["O", 0.0027, 0.112, 0.2553], ["O", 0.7068, 0.4271, 0.2041], ["N", 0.1368, 0.233, 0.4461], ["Be", 0.8307, 0.381, 0.15], ["O", 0.5108, 0.9365, 0.9653], ["O", 0.7862, 0.6513, 0.8322], ["Hf", 0.8164, 0.9688, 0.4729], ["Be", 0.6471, 0.4665, 0.7164], ["O", 0.3972, 0.0346, 0.7566], ["O", 0.9715, 0.3895, 0.9159], ["O", 0.7508, 0.5067, 0.6294], ["O", 0.4259, 0.4181, 0.2554], ["Be", 0.0088, 0.1464, 0.4064], ["Be", 0.7344, 0.5362, 0.3082], ["O", 0.0476, 0.7733, 0.3676], ["Be", 0.3015, 0.5747, 0.9814], ["Be", 0.7516, 0.0992, 0.696], ["N", 0.9547, 0.6505, 0.6352], ["O", 0.5931, 0.1666, 0.0236], ["O", 0.2109, 0.0042, 0.3395], ["O", 0.3906, 0.8134, 0.4031], ["Hf", 0.0327, 0.3681, 0.3446], ["O", 0.6135, 0.592, 0.3871], ["Hf", 0.5571, 0.3061, 0.1602], ["O", 0.4585, 0.6596, 0.5573], ["Be", 0.2989, 0.4007, 0.1667], ["Be", 0.5919, 0.0282, 0.0331], ["N", 0.5445, 0.397, 0.9995], ["Hf", 0.3714, 0.8118, 0.9615], ["Hf", 0.1169, 0.6818, 0.7227], ["O", 0.309, 0.4639, 0.8882], ["O", 0.6876, 0.1729, 0.2618], ["Be", 0.5075, 0.6897, 0.696], ["O", 0.5726, 0.8103, 0.2617], ["Be", 0.2392, 0.2031, 0.0552], ["Be", 0.112, 0.0242, 0.2248], ["O", 0.2055, 0.2503, 0.7025], ["Be", 0.1777, 0.1818, 0.5773], ["N", 0.219, 0.9412, 0.9444], ["Be", 0.0694, 0.7786, 0.2283], ["O", 0.3514, 0.8676, 0.1473], ["O", 0.212, 0.7616, 0.5778], ["O", 0.2984, 0.5821, 0.4215], ["O", 0.2147, 0.6992, 0.9228], ["Hf", 0.8319, 0.0929, 0.1764], ["O", 0.4499, 0.169, 0.2875], ["O", 0.6219, 0.3263, 0.6744], ["Hf", 0.268, 0.1794, 0.3161], ["O", 0.7244, 0.4307, 0.8519], ["O", 0.1905, 0.3302, 0.2377], ["O", 0.7501, 0.1437, 0.5475], ["O", 0.4096, 0.3975, 0.5688], ["Hf", 0.5565, 0.9268, 0.7845], ["O", 0.9251, 0.3383, 0.6523], ["O", 0.8267, 0.9388, 0.2892], ["Be", 0.4014, 0.3569, 0.9496], ["O", 0.2229, 0.0977, 0.1469], ["O", 0.4332, 0.7807, 0.7904], ["Be", 0.5166, 0.2977, 0.5788], ["O", 0.8467, 0.2546, 0.0815], ["O", 0.8435, 0.4792, 0.4057], ["O", 0.8246, 0.1946, 0.7985], ["Hf", 0.7349, 0.798, 0.1838], ["O", 0.457, 0.1607, 0.5496], ["Hf", 0.5901, 0.5614, 0.9418], ["Hf", 0.9299, 0.6475, 0.4387], ["O", 0.2324, 0.5099, 0.0941], ["N", 0.2279, 0.0397, 0.6024]]}, "run_times": ["r²SCAN and HSE06 on the channel's crystal in our DFT code (8 atoms): 8 s on 16 vCPUs (Intel Xeon).", "melt, quench and vibrations of the glass with PET-MAD, 6 runs (117 atoms): 2,008 to 2,180 s each on 4 vCPUs (AMD EPYC, Intel Xeon).", "r²SCAN relaxation of the glass in our DFT code, 6 runs (117 atoms): 238 to 533 s each on 16 vCPUs (Intel Xeon).", "levels of the glass in our DFT code, once with HSE06 and twice with dielectric-dependent PBE0, 6 runs (117 atoms): 568 to 757 s each on 16 vCPUs (Intel Xeon).", "melt and quench of the insulator on the channel with PET-MAD, 10 runs (291 atoms): 993 to 1,577 s each on 16 vCPUs (AMD EPYC).", "r²SCAN relaxation of the stack in our DFT code, 10 runs (387 atoms): 249 to 673 s each on 16 vCPUs (Intel Xeon)."]}